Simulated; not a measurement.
{"series": "Sb on Zn in MgZnO₂", "what_changes": "the dopant's concentration, and with it the shape of its ordered array", "about": "These values are gathered from the members' own records, and the series may have further members that aren't given here. A pair of members is compared in the methods that have both. The methods disagree on it if two put it in opposite orders, each by more than any stated margin, and it's otherwise too close to tell if one is within that margin. Signs are counted likewise. A percentage is null where the mean size is within the margin. Agreement between methods doesn't show that they're right.", "quantities": [{"quantity": "free electrons for each dopant, with holes negative", "methods_and_checks": ["Plane-wave PAW calculations in VASP 6.6.1 (our patched build) of ordered supercells with the undoped lattice, on r²SCAN's structures (with rVV10 in a layered host), with no spin–orbit coupling. Our own script unfolds their bands onto the host's."], "members": [{"member": "3.12% of the Zn sites (6.6×10²⁰ cm⁻³)", "note": "Another site or form lies close, and the other methods might prefer it.", "r²SCAN": 1.0, "TASK": 1.0, "LAK": 1.0}, {"member": "6.25% of the Zn sites (1.3×10²¹ cm⁻³)", "note": "Another site or form lies close, and the other methods might prefer it. In TASK its free carriers couldn't be counted reliably. In HSE06, r²SCAN and LAK its effect on the Fermi level is uncertain. In TASK a band edge isn't well defined. In HSE06, r²SCAN and LAK it mixes so much with the band that its mass is rough.", "HSE06": 1.0, "r²SCAN": 1.0, "LAK": 1.0}, {"member": "12.5% of the Zn sites (2.6×10²¹ cm⁻³)", "note": "Here the host is distorted throughout the cell, which changes its bands too. Another site or form lies close, and the other methods might prefer it. In HSE06, r²SCAN, TASK and LAK it has a moment. In HSE06, r²SCAN, TASK and LAK a band edge isn't well defined.", "HSE06": 0.0, "r²SCAN": 0.0, "TASK": 0.0, "LAK": 0.0}], "agreement": {"margin": 0.15, "all methods": {"on_each_member's_sign": {"agree": 2, "disagree": 0, "too_close_to_tell": 1}, "on_each_pair's_order": {"agree": 2, "disagree": 0, "too_close_to_tell": 1}}, "LAK against r²SCAN": {"on_each_member's_sign": {"agree": 2, "disagree": 0, "too_close_to_tell": 1}, "on_each_pair's_order": {"agree": 2, "disagree": 0, "too_close_to_tell": 1}, "mean_difference": 0.0, "mean_absolute_difference_as_percent_of_the_mean_size": 0.0, "mean_absolute_difference_in_changes_between_members_as_percent_of_their_mean_size": 0.0}, "TASK against r²SCAN": {"on_each_member's_sign": {"agree": 1, "disagree": 0, "too_close_to_tell": 1}, "on_each_pair's_order": {"agree": 1, "disagree": 0}, "mean_difference": 0.0, "mean_absolute_difference_as_percent_of_the_mean_size": 0.0, "mean_absolute_difference_in_changes_between_members_as_percent_of_their_mean_size": 0.0}, "HSE06 against r²SCAN": {"on_each_member's_sign": {"agree": 1, "disagree": 0, "too_close_to_tell": 1}, "on_each_pair's_order": {"agree": 1, "disagree": 0}, "mean_difference": 0.0, "mean_absolute_difference_as_percent_of_the_mean_size": 0.0, "mean_absolute_difference_in_changes_between_members_as_percent_of_their_mean_size": 0.0}}}, {"quantity": "the change in the gap between the host's band edges, at the undoped lattice, in eV", "methods_and_checks": ["Plane-wave PAW calculations in VASP 6.6.1 (our patched build) of ordered supercells with the undoped lattice, on r²SCAN's structures (with rVV10 in a layered host), with no spin–orbit coupling. Our own script unfolds their bands onto the host's. None of these functionals has the carriers' dynamical screening, which narrows a real doped crystal's gap, and only the hybrid has part of their exchange. The gap's narrowing by carriers missed our check: for Si in β-Ga₂O₃ and Zn in GaAs, HSE06 gave only about 12% of that inferred from measurements, and the meta-GGAs about 5%. For 11 isovalent dopants in tetrahedral hosts and In₂O₃, HSE06's change of gap, with the lattice free, always had the measured sign, and a median error of 0.02 eV, or 18% (15 to 34% in the meta-GGAs). It missed our check on the differences between one host's dopants. The array's shape matters. For 147 dopants in two shapes of cell, scaled to one concentration, r²SCAN's change of gap differed by a median of 0.012 eV (28% of it), and for one in ten by over 0.04 eV, or more than its own size. The edges are the host's own, at Γ and at Γ, and each is the mean of any states that the dopant splits, at one k-point of the cell. Its own states, a split-off one or another valley may lie further into the gap."], "members": [{"member": "3.12% of the Zn sites (6.6×10²⁰ cm⁻³)", "note": "Another site or form lies close, and the other methods might prefer it.", "r²SCAN": 0.241, "TASK": 0.149, "LAK": 0.242}, {"member": "6.25% of the Zn sites (1.3×10²¹ cm⁻³)", "note": "Another site or form lies close, and the other methods might prefer it. In TASK its free carriers couldn't be counted reliably. In HSE06, r²SCAN and LAK its effect on the Fermi level is uncertain. In TASK a band edge isn't well defined. In HSE06, r²SCAN and LAK it mixes so much with the band that its mass is rough.", "HSE06": 0.225, "r²SCAN": 0.363, "LAK": 0.367}, {"member": "12.5% of the Zn sites (2.6×10²¹ cm⁻³)", "note": "Here the host is distorted throughout the cell, which changes its bands too. Another site or form lies close, and the other methods might prefer it. In HSE06, r²SCAN, TASK and LAK it has a moment. In HSE06, r²SCAN, TASK and LAK a band edge isn't well defined."}], "agreement": {"margin": 0.01, "all methods": {"on_each_member's_sign": {"agree": 2, "disagree": 0}, "on_each_pair's_order": {"agree": 1, "disagree": 0}}, "LAK against r²SCAN": {"on_each_member's_sign": {"agree": 2, "disagree": 0}, "on_each_pair's_order": {"agree": 1, "disagree": 0}, "mean_difference": 0.0025, "mean_absolute_difference_as_percent_of_the_mean_size": 0.8, "mean_absolute_difference_in_changes_between_members_as_percent_of_their_mean_size": 2.5}}}, {"quantity": "the change in the gap once the lattice is free, in eV", "methods_and_checks": ["Plane-wave PAW calculations in VASP 6.6.1 (our patched build) of ordered supercells with the undoped lattice, on r²SCAN's structures (with rVV10 in a layered host), with no spin–orbit coupling. Our own script unfolds their bands onto the host's. None of these functionals has the carriers' dynamical screening, which narrows a real doped crystal's gap, and only the hybrid has part of their exchange. The gap's narrowing by carriers missed our check: for Si in β-Ga₂O₃ and Zn in GaAs, HSE06 gave only about 12% of that inferred from measurements, and the meta-GGAs about 5%. For 11 isovalent dopants in tetrahedral hosts and In₂O₃, HSE06's change of gap, with the lattice free, always had the measured sign, and a median error of 0.02 eV, or 18% (15 to 34% in the meta-GGAs). It missed our check on the differences between one host's dopants. The array's shape matters. For 147 dopants in two shapes of cell, scaled to one concentration, r²SCAN's change of gap differed by a median of 0.012 eV (28% of it), and for one in ten by over 0.04 eV, or more than its own size. The edges are the host's own, at Γ and at Γ, and each is the mean of any states that the dopant splits, at one k-point of the cell. Its own states, a split-off one or another valley may lie further into the gap. To that is added the undoped host's change of gap, in r²SCAN, under the strain that would free the doped cell."], "members": [{"member": "3.12% of the Zn sites (6.6×10²⁰ cm⁻³)", "note": "Another site or form lies close, and the other methods might prefer it.", "r²SCAN": 0.206, "TASK": 0.114, "LAK": 0.207}, {"member": "6.25% of the Zn sites (1.3×10²¹ cm⁻³)", "note": "Another site or form lies close, and the other methods might prefer it. In TASK its free carriers couldn't be counted reliably. In HSE06, r²SCAN and LAK its effect on the Fermi level is uncertain. In TASK a band edge isn't well defined. In HSE06, r²SCAN and LAK it mixes so much with the band that its mass is rough.", "HSE06": 0.159, "r²SCAN": 0.297, "LAK": 0.301}, {"member": "12.5% of the Zn sites (2.6×10²¹ cm⁻³)", "note": "Here the host is distorted throughout the cell, which changes its bands too. Another site or form lies close, and the other methods might prefer it. In HSE06, r²SCAN, TASK and LAK it has a moment. In HSE06, r²SCAN, TASK and LAK a band edge isn't well defined."}], "agreement": {"margin": 0.01, "all methods": {"on_each_member's_sign": {"agree": 2, "disagree": 0}, "on_each_pair's_order": {"agree": 1, "disagree": 0}}, "LAK against r²SCAN": {"on_each_member's_sign": {"agree": 2, "disagree": 0}, "on_each_pair's_order": {"agree": 1, "disagree": 0}, "mean_difference": 0.0025, "mean_absolute_difference_as_percent_of_the_mean_size": 1.0, "mean_absolute_difference_in_changes_between_members_as_percent_of_their_mean_size": 3.3}}}, {"quantity": "the Fermi level's depth into the conduction band, in eV", "methods_and_checks": ["Plane-wave PAW calculations in VASP 6.6.1 (our patched build) of ordered supercells with the undoped lattice, on r²SCAN's structures (with rVV10 in a layered host), with no spin–orbit coupling. Our own script unfolds their bands onto the host's. The rise of the absorption edge, or of the Fermi level over the valence edge, missed our check: for 10 donors in oxides and GaN, HSE06's was always above the measured one, by a median of 0.24 eV, or 82%, and the meta-GGAs' by 0.23 to 0.29 eV. It had the right order in 39 of the 41 pairs of one lab's samples that differ by over 0.05 eV. Between two shapes of cell, for 120 donors and acceptors in r²SCAN, the dopant's effect on the Fermi level differed by a median of 0.006 eV (2% of its depth), and for one in ten by over 0.04 eV (9%). Its effect on the mass differed by under 4% of the mass for nine in ten."], "members": [{"member": "3.12% of the Zn sites (6.6×10²⁰ cm⁻³)", "note": "Another site or form lies close, and the other methods might prefer it.", "r²SCAN": 0.581, "TASK": 0.533, "LAK": 0.576}, {"member": "6.25% of the Zn sites (1.3×10²¹ cm⁻³)", "note": "Another site or form lies close, and the other methods might prefer it. In TASK its free carriers couldn't be counted reliably. In HSE06, r²SCAN and LAK its effect on the Fermi level is uncertain. In TASK a band edge isn't well defined. In HSE06, r²SCAN and LAK it mixes so much with the band that its mass is rough.", "HSE06": 0.724, "r²SCAN": 0.682, "LAK": 0.678}], "agreement": {"margin": 0.03, "all methods": {"on_each_member's_sign": {"agree": 2, "disagree": 0}, "on_each_pair's_order": {"agree": 1, "disagree": 0}}, "LAK against r²SCAN": {"on_each_member's_sign": {"agree": 2, "disagree": 0}, "on_each_pair's_order": {"agree": 1, "disagree": 0}, "mean_difference": -0.0045, "mean_absolute_difference_as_percent_of_the_mean_size": 0.7, "mean_absolute_difference_in_changes_between_members_as_percent_of_their_mean_size": 1.0}}}, {"quantity": "the electrons' optical mass, in free electron masses", "methods_and_checks": ["Plane-wave PAW calculations in VASP 6.6.1 (our patched build) of ordered supercells with the undoped lattice, on r²SCAN's structures (with rVV10 in a layered host), with no spin–orbit coupling. Our own script unfolds their bands onto the host's. The masses missed our check against measured plasma energies: for 10 pairs of host and dopant, HSE06's median error was 32%, and the meta-GGAs' 19 to 34%. In HSE06, Mo in In₂O₃ got no mass, and counts as a miss. P in Ge was within 1%, Sn in In₂O₃ about 10% too light, C in GaAs 45% too heavy, and Nb in SrTiO₃ 65% too light. Two labs' masses for Al in ZnO themselves differ by a factor of 1.8. Between two shapes of cell, for 120 donors and acceptors in r²SCAN, the dopant's effect on the Fermi level differed by a median of 0.006 eV (2% of its depth), and for one in ten by over 0.04 eV (9%). Its effect on the mass differed by under 4% of the mass for nine in ten."], "members": [{"member": "3.12% of the Zn sites (6.6×10²⁰ cm⁻³)", "note": "Another site or form lies close, and the other methods might prefer it.", "r²SCAN": 0.489, "TASK": 0.551, "LAK": 0.491}, {"member": "6.25% of the Zn sites (1.3×10²¹ cm⁻³)", "note": "Another site or form lies close, and the other methods might prefer it. In TASK its free carriers couldn't be counted reliably. In HSE06, r²SCAN and LAK its effect on the Fermi level is uncertain. In TASK a band edge isn't well defined. In HSE06, r²SCAN and LAK it mixes so much with the band that its mass is rough.", "HSE06": 0.618, "r²SCAN": 0.654, "LAK": 0.653}], "agreement": {"margin": 0.05, "all methods": {"on_each_member's_sign": {"agree": 2, "disagree": 0}, "on_each_pair's_order": {"agree": 1, "disagree": 0}}, "LAK against r²SCAN": {"on_each_member's_sign": {"agree": 2, "disagree": 0}, "on_each_pair's_order": {"agree": 1, "disagree": 0}, "mean_difference": 0.0005, "mean_absolute_difference_as_percent_of_the_mean_size": 0.3, "mean_absolute_difference_in_changes_between_members_as_percent_of_their_mean_size": 1.8}}}, {"quantity": "the electrons' optical mass over that of the undoped host's rigid bands with as many, less one, in %", "methods_and_checks": ["Plane-wave PAW calculations in VASP 6.6.1 (our patched build) of ordered supercells with the undoped lattice, on r²SCAN's structures (with rVV10 in a layered host), with no spin–orbit coupling. Our own script unfolds their bands onto the host's. Between two shapes of cell, for 120 donors and acceptors in r²SCAN, the dopant's effect on the Fermi level differed by a median of 0.006 eV (2% of its depth), and for one in ten by over 0.04 eV (9%). Its effect on the mass differed by under 4% of the mass for nine in ten."], "members": [{"member": "3.12% of the Zn sites (6.6×10²⁰ cm⁻³)", "note": "Another site or form lies close, and the other methods might prefer it.", "r²SCAN": 12.0, "TASK": 20.0, "LAK": 12.0}, {"member": "6.25% of the Zn sites (1.3×10²¹ cm⁻³)", "note": "Another site or form lies close, and the other methods might prefer it. In TASK its free carriers couldn't be counted reliably. In HSE06, r²SCAN and LAK its effect on the Fermi level is uncertain. In TASK a band edge isn't well defined. In HSE06, r²SCAN and LAK it mixes so much with the band that its mass is rough.", "HSE06": 27.0, "r²SCAN": 29.0, "LAK": 29.0}], "agreement": {"margin": 8.0, "all methods": {"on_each_member's_sign": {"agree": 2, "disagree": 0}, "on_each_pair's_order": {"agree": 1, "disagree": 0}}, "LAK against r²SCAN": {"on_each_member's_sign": {"agree": 2, "disagree": 0}, "on_each_pair's_order": {"agree": 1, "disagree": 0}, "mean_difference": 0.0, "mean_absolute_difference_as_percent_of_the_mean_size": 0.0, "mean_absolute_difference_in_changes_between_members_as_percent_of_their_mean_size": 0.0}}}, {"quantity": "the rise of the vertical absorption edge with electrons, at the undoped lattice, in eV", "methods_and_checks": ["Plane-wave PAW calculations in VASP 6.6.1 (our patched build) of ordered supercells with the undoped lattice, on r²SCAN's structures (with rVV10 in a layered host), with no spin–orbit coupling. Our own script unfolds their bands onto the host's. None of these functionals has the carriers' dynamical screening, which narrows a real doped crystal's gap, and only the hybrid has part of their exchange. The rise of the absorption edge, or of the Fermi level over the valence edge, missed our check: for 10 donors in oxides and GaN, HSE06's was always above the measured one, by a median of 0.24 eV, or 82%, and the meta-GGAs' by 0.23 to 0.29 eV. It had the right order in 39 of the 41 pairs of one lab's samples that differ by over 0.05 eV."], "members": [{"member": "3.12% of the Zn sites (6.6×10²⁰ cm⁻³)", "note": "Another site or form lies close, and the other methods might prefer it.", "r²SCAN": 0.827, "TASK": 0.686, "LAK": 0.821}, {"member": "6.25% of the Zn sites (1.3×10²¹ cm⁻³)", "note": "Another site or form lies close, and the other methods might prefer it. In TASK its free carriers couldn't be counted reliably. In HSE06, r²SCAN and LAK its effect on the Fermi level is uncertain. In TASK a band edge isn't well defined. In HSE06, r²SCAN and LAK it mixes so much with the band that its mass is rough.", "HSE06": 0.962, "r²SCAN": 1.055, "LAK": 1.053}], "agreement": {"margin": 0.03, "all methods": {"on_each_member's_sign": {"agree": 2, "disagree": 0}, "on_each_pair's_order": {"agree": 1, "disagree": 0}}, "LAK against r²SCAN": {"on_each_member's_sign": {"agree": 2, "disagree": 0}, "on_each_pair's_order": {"agree": 1, "disagree": 0}, "mean_difference": -0.004, "mean_absolute_difference_as_percent_of_the_mean_size": 0.4, "mean_absolute_difference_in_changes_between_members_as_percent_of_their_mean_size": 1.8}}}, {"quantity": "the lattice's mean linear strain over the dopants' density, in Å³", "methods_and_checks": ["r²SCAN in VASP 6.6.1 (our patched build): the stress of an ordered supercell, relaxed at the undoped lattice, over the host's stiffness. Against measured lattices, for 17 dopants in Si, Ge, diamond, GaAs, GaSb and two oxides, the median error in the strain over the dopants' density was 0.25 Å³, or 9%, with every sign right, which passed our check. In those oxides, Nb's in SrTiO₃ was 1% too large, and Sn's in In₂O₃ 37% too small. It has no layered host."], "members": [{"member": "3.12% of the Zn sites (6.6×10²⁰ cm⁻³)", "note": "Another site or form lies close, and the other methods might prefer it.", "r²SCAN": 5.37}, {"member": "6.25% of the Zn sites (1.3×10²¹ cm⁻³)", "note": "Another site or form lies close, and the other methods might prefer it. In TASK its free carriers couldn't be counted reliably. In HSE06, r²SCAN and LAK its effect on the Fermi level is uncertain. In TASK a band edge isn't well defined. In HSE06, r²SCAN and LAK it mixes so much with the band that its mass is rough.", "r²SCAN": 4.58}, {"member": "12.5% of the Zn sites (2.6×10²¹ cm⁻³)", "note": "Here the host is distorted throughout the cell, which changes its bands too. Another site or form lies close, and the other methods might prefer it. In HSE06, r²SCAN, TASK and LAK it has a moment. In HSE06, r²SCAN, TASK and LAK a band edge isn't well defined.", "r²SCAN": 3.67}]}]}